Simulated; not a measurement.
{"material": "amorphous SiO₂/largely crystalline HfO₂ with an oxide layer of Ba", "family": "dipole layers between amorphous silica and largely crystalline hafnia", "design": {"dopant": "Ba", "codopant": null, "share": 50}, "added_cations_1e14_per_cm2": {"Ba": 7.26}, "method": "Learned potentials made this structure. NEP89 quenched the two films, and PET-MAD relaxed them, and then, with every mass set to 25 u, melted the middle of the stack at 5000 K, held it at 3200 K for 4.5 ps, cooled it to 1400 K in 9 ps and then to 100 K, and relaxed it. r²SCAN at 500 eV (PAW, Γ point, dipole correction) then relaxed it for up to 12 steps, towards 0.12 eV/Å. Atoms tagged 0 stayed where the potentials put them, and those tagged 2 moved as one body. The undoped stacks' and crystalline oxides' values were calculated beforehand in the DFT code, with the same PAW files. A threshold shift is the vacuum step of a blank, which is the same stack with a layer of HfO₂, less this stack's.", "check_against_measurements": "This method missed its check: for six elements, differences between mean shifts were 0.32 V off, where 0.25 was allowed and predicting no change gives 0.44. That supports a large change's direction, and not its size. The other quantities are unchecked. No measured shift was compared for Ba.", "limits": "There is no silicon channel, gate metal or fixed charge, and the layer was put at the interface by hand. The potentials have no explicit long-range electrostatics. PET-MAD's energies favour large dipoles more than r²SCAN's do, so it probably exaggerates differences between layers. The slab's free faces can set its gap. The melt's height is fixed by an assumed volume for each oxide, which the added thickness mostly repeats.", "note": "This is one small glass. Its step scatters from glass to glass by 0.6 to 1.2 V, depending on the layer, so only the mean of many is a prediction. A state's shares are as the DFT code divides it among the atoms, and another division would give other shares.", "zero_of_the_shifts": "The blank only adds HfO₂ to HfO₂, which should shift nothing, yet its vacuum step lies 0.26 ± 0.05 V from that of the stack with no layer, for an unknown cause. So the zero of these shifts is unsure by about that much, and those from the blank were mostly more negative than the measured ones.", "threshold_shift_of_all_cells_V": {"mean": -1.329, "standard_error": 0.079, "cells": 126, "mean_from_the_stack_with_no_layer": -1.066}, "r2SCAN": {"vacuum_step_hafnia_less_silica_eV": -1.134, "slab_gap_eV": 3.561, "highest_filled_state_shares": {"O": 0.94, "Si": 0.0, "Hf": 0.03, "Ba": 0.03}, "lowest_empty_state_shares": {"O": 0.45, "Si": 0.0, "Hf": 0.55, "Ba": 0.0}, "threshold_shift_V": -0.459, "largest_force_left_eV_per_angstrom": 0.475, "dopants": {"Ba": {"effective_coordination_number": 5.0, "oxygen_bond_angstrom": 2.675, "share_of_its_oxygens_on_Si": 0.5, "share_of_its_oxygens_on_Hf": 0.53}}, "Si_O_Si_bridges": 43, "oxygens_on_one_Si": 11, "O_O_bonds": 0}, "structure_from_the_learned_potentials": {"cell_angstrom": [10.5, 10.5, 30.0], "elements": "O O O Si O Si O Si O O O Si Si O Si O Si O O Si O O O Si Si O O O Si Si O Si O Si O Si O Si O Si O O Si O Si O O O O Si O O O O O O O O O O Si O Si O Si O O O O O Si O O O O O Hf O Hf Hf Hf Hf O O O O Hf O O Hf O O Hf O O Hf O O Hf O O O Hf O O O O Hf O Hf Hf O O O Hf O Hf O Hf O Hf O O Hf O O O O O O O O O O Hf Hf O Hf O Hf O O Hf O O O Ba Ba Ba Ba O O O Ba Ba O Ba Ba O O", "tags": "0001011001011100000101101101110001101010100110110100101011000011010100011111211122112121222222122211211121212212221112121112222121121121221221121111111111111111", "positions_angstrom": [[5.747, 2.725, 7.823], [1.735, 3.892, 5.854], [0.318, 4.396, 8.001], [6.481, 2.868, 9.293], [6.294, 5.914, 7.683], [6.803, 3.595, 12.132], [1.819, 4.179, 10.287], [0.259, 4.372, 6.374], [9.318, 0.576, 5.593], [10.32, 1.042, 16.377], [5.131, 6.697, 5.587], [9.457, 8.943, 11.395], [0.541, 4.846, 9.504], [0.334, 3.639, 16.045], [8.843, 1.992, 6.253], [10.344, 5.91, 5.97], [7.461, 5.685, 8.785], [9.013, 8.357, 6.233], [1.593, 8.544, 7.957], [6.903, 10.423, 10.091], [6.5, 4.325, 5.632], [4.572, 8.545, 10.481], [10.142, 9.598, 12.677], [5.953, 2.95, 6.234], [1.137, 7.947, 9.455], [7.264, 5.197, 12.22], [3.918, 0.04, 8.82], [9.752, 4.286, 10.318], [0.9, 2.213, 16.654], [4.74, 9.074, 9.011], [9.634, 3.344, 5.763], [9.035, 6.769, 6.435], [1.346, 0.962, 8.625], [1.934, 3.431, 11.832], [8.235, 2.762, 11.84], [6.416, 5.857, 6.054], [10.456, 8.85, 10.117], [2.049, 9.017, 6.474], [7.144, 1.431, 9.569], [10.226, 0.905, 8.656], [7.076, 6.556, 10.057], [4.352, 7.884, 7.926], [3.193, 3.701, 6.582], [0.6, 6.426, 9.354], [7.414, 6.696, 11.634], [0.735, 9.336, 5.617], [2.236, 7.888, 10.574], [6.148, 3.144, 13.486], [9.304, 1.963, 7.822], [5.951, 9.242, 12.49], [8.743, 6.346, 8.007], [9.842, 10.011, 7.929], [2.339, 1.676, 16.153], [4.4, 3.028, 5.669], [6.3, 9.574, 8.84], [3.531, 5.275, 7.064], [5.839, 3.36, 10.748], [2.815, 2.115, 11.921], [7.236, 1.981, 5.918], [2.794, 10.474, 6.582], [9.833, 9.723, 6.329], [7.792, 6.409, 5.479], [9.669, 2.844, 11.063], [5.899, 10.465, 11.379], [3.943, 6.858, 6.69], [9.923, 1.482, 10.179], [7.516, 4.09, 9.102], [8.85, 7.431, 11.866], [2.828, 7.73, 5.876], [3.059, 2.506, 7.705], [2.815, 0.906, 7.934], [4.724, 9.333, 13.562], [10.0, 0.32, 19.804], [5.525, 8.289, 20.823], [5.98, 3.389, 20.867], [4.813, 7.157, 18.423], [0.501, 5.563, 24.09], [7.52, 3.118, 18.746], [1.058, 5.482, 20.786], [5.671, 2.419, 19.201], [2.252, 8.227, 22.986], [7.5, 5.564, 24.09], [4.781, 3.562, 17.888], [5.078, 9.622, 16.883], [7.501, 6.816, 22.507], [6.213, 7.61, 12.202], [9.25, 8.227, 22.988], [6.756, 7.386, 15.412], [7.498, 4.092, 22.703], [5.747, 2.976, 22.992], [0.499, 9.342, 22.703], [9.248, 4.416, 24.518], [7.501, 0.311, 24.096], [7.498, 1.565, 22.515], [7.838, 10.1, 15.793], [0.5, 0.31, 24.097], [5.755, 9.664, 24.518], [2.25, 4.414, 24.52], [8.938, 7.114, 19.049], [2.017, 7.652, 20.843], [7.503, 9.344, 22.699], [3.433, 5.28, 20.05], [5.698, 8.935, 18.68], [7.231, 9.606, 13.412], [5.745, 1.608, 24.469], [9.306, 6.131, 17.328], [2.248, 6.856, 24.458], [0.517, 9.168, 20.251], [5.75, 6.859, 24.46], [3.999, 5.563, 24.088], [7.859, 4.279, 20.365], [3.996, 4.09, 22.7], [9.248, 9.662, 24.521], [9.252, 1.606, 24.469], [3.862, 0.284, 20.593], [9.413, 8.212, 20.861], [0.762, 5.494, 16.829], [2.247, 1.604, 24.471], [6.204, 9.189, 15.248], [5.747, 4.418, 24.514], [0.553, 1.901, 20.3], [1.8, 3.507, 20.803], [1.189, 5.399, 18.833], [2.248, 2.973, 22.995], [0.5, 6.815, 22.505], [4.0, 6.816, 22.505], [2.252, 9.661, 24.516], [3.559, 9.251, 19.349], [9.252, 6.857, 24.462], [9.62, 5.518, 20.42], [1.882, 0.28, 20.741], [0.5, 1.563, 22.513], [7.307, 5.898, 19.428], [1.088, 2.504, 18.36], [9.248, 2.975, 22.994], [3.942, 7.172, 20.23], [3.997, 1.564, 22.513], [5.753, 8.227, 22.986], [5.773, 0.402, 19.549], [4.002, 0.311, 24.096], [4.004, 9.343, 22.702], [9.388, 2.924, 20.879], [2.883, 3.888, 18.677], [0.5, 4.09, 22.703], [2.52, 4.589, 12.771], [8.226, 9.747, 10.69], [2.715, 10.144, 11.755], [9.306, 7.867, 14.867], [8.92, 1.08, 14.005], [8.416, 0.595, 17.951], [7.612, 8.512, 18.433], [0.21, 8.338, 18.536], [3.665, 1.987, 19.627], [6.424, 5.508, 17.073], [3.687, 3.244, 14.655], [0.35, 2.917, 12.178], [2.305, 9.364, 16.836], [3.917, 6.129, 11.015], [1.081, 7.106, 15.804], [2.665, 4.695, 16.883]]}, "structure_after_r2SCAN": {"cell_angstrom": [10.5, 10.5, 30.0], "elements": "O O O Si O Si O Si O O O Si Si O Si O Si O O Si O O O Si Si O O O Si Si O Si O Si O Si O Si O Si O O Si O Si O O O O Si O O O O O O O O O O Si O Si O Si O O O O O Si O O O O O Hf O Hf Hf Hf Hf O O O O Hf O O Hf O O Hf O O Hf O O Hf O O O Hf O O O O Hf O Hf Hf O O O Hf O Hf O Hf O Hf O O Hf O O O O O O O O O O Hf Hf O Hf O Hf O O Hf O O O Ba Ba Ba Ba O O O Ba Ba O Ba Ba O O", "tags": "0001011001011100000101101101110001101010100110110100101011000011010100011111211122112121222222122211211121212212221112121112222121121121221221121111111111111111", "positions_angstrom": [[5.747, 2.725, 7.823], [1.735, 3.892, 5.854], [0.318, 4.396, 8.001], [6.518, 2.837, 9.276], [6.294, 5.914, 7.683], [6.884, 3.475, 12.1], [1.918, 3.958, 10.232], [0.259, 4.372, 6.374], [9.318, 0.576, 5.593], [10.542, 0.173, 15.87], [5.131, 6.697, 5.587], [9.346, 8.77, 11.277], [0.689, 4.743, 9.498], [0.468, 2.783, 15.519], [8.843, 1.992, 6.253], [10.344, 5.91, 5.97], [7.461, 5.685, 8.785], [9.013, 8.357, 6.233], [1.593, 8.544, 7.957], [6.905, 10.442, 9.988], [6.5, 4.325, 5.632], [4.742, 8.563, 10.536], [10.16, 9.455, 12.467], [5.953, 2.95, 6.234], [1.159, 7.922, 9.421], [7.279, 5.064, 12.199], [3.918, 0.04, 8.82], [9.872, 4.279, 10.337], [1.109, 1.373, 16.102], [4.752, 9.104, 8.996], [9.634, 3.344, 5.763], [9.035, 6.769, 6.435], [1.346, 0.962, 8.625], [2.004, 3.318, 11.802], [8.316, 2.701, 11.771], [6.416, 5.857, 6.054], [10.241, 8.445, 9.972], [2.049, 9.017, 6.474], [7.245, 1.418, 9.441], [10.226, 0.905, 8.656], [7.051, 6.527, 10.059], [4.352, 7.884, 7.926], [3.193, 3.701, 6.582], [1.072, 6.289, 9.417], [7.291, 6.583, 11.664], [0.735, 9.336, 5.617], [2.291, 8.223, 10.476], [6.361, 2.941, 13.491], [9.304, 1.963, 7.822], [5.56, 9.102, 12.015], [8.743, 6.346, 8.007], [9.842, 10.011, 7.929], [2.526, 0.858, 15.509], [4.4, 3.028, 5.669], [6.303, 9.559, 8.743], [3.531, 5.275, 7.064], [5.887, 3.238, 10.759], [2.968, 2.072, 11.968], [7.236, 1.981, 5.918], [2.794, 10.474, 6.582], [9.833, 9.723, 6.329], [7.792, 6.409, 5.479], [9.754, 2.813, 11.043], [5.791, 10.577, 11.152], [3.943, 6.858, 6.69], [9.948, 1.432, 10.178], [7.516, 4.09, 9.102], [8.705, 7.352, 11.894], [2.828, 7.73, 5.876], [3.059, 2.506, 7.705], [2.815, 0.906, 7.934], [4.41, 9.085, 13.205], [10.246, -0.432, 19.391], [5.847, 7.57, 20.264], [6.259, 2.65, 20.298], [5.119, 6.411, 17.891], [0.801, 4.835, 23.523], [7.795, 2.385, 18.162], [1.357, 4.743, 20.216], [5.94, 1.734, 18.614], [2.552, 7.499, 22.418], [7.8, 4.836, 23.523], [5.03, 2.917, 17.36], [5.246, 8.881, 16.372], [7.802, 6.088, 21.94], [5.996, 7.369, 12.192], [9.55, 7.499, 22.421], [7.114, 6.807, 14.835], [7.799, 3.364, 22.136], [6.048, 2.248, 22.425], [0.8, 8.614, 22.136], [9.549, 3.688, 23.95], [7.802, -0.417, 23.529], [7.798, 0.837, 21.948], [7.853, 9.508, 15.376], [0.801, -0.418, 23.53], [6.055, 8.936, 23.951], [2.551, 3.686, 23.953], [9.199, 6.366, 18.537], [2.289, 6.927, 20.276], [7.803, 8.616, 22.132], [3.535, 4.614, 19.499], [5.976, 8.199, 18.132], [6.9, 9.491, 12.97], [6.046, 0.88, 23.902], [9.537, 5.452, 16.753], [2.549, 6.128, 23.891], [0.816, 8.425, 19.678], [6.05, 6.131, 23.893], [4.299, 4.835, 23.521], [8.15, 3.542, 19.8], [4.297, 3.362, 22.133], [9.548, 8.934, 23.954], [9.552, 0.878, 23.902], [4.163, -0.423, 20.036], [9.723, 7.46, 20.302], [0.947, 4.684, 16.255], [2.548, 0.876, 23.904], [6.321, 8.544, 14.678], [6.048, 3.69, 23.947], [0.838, 1.143, 19.753], [2.082, 2.748, 20.241], [1.324, 4.556, 18.259], [2.548, 2.245, 22.428], [0.8, 6.087, 21.938], [4.301, 6.088, 21.938], [2.553, 8.933, 23.949], [3.857, 8.496, 18.845], [9.553, 6.129, 23.895], [9.876, 4.8, 19.897], [2.186, -0.45, 20.151], [0.8, 0.835, 21.946], [7.588, 5.136, 18.823], [1.354, 1.648, 17.794], [9.548, 2.247, 22.427], [4.232, 6.465, 19.676], [4.298, 0.836, 21.946], [6.053, 7.499, 22.419], [6.029, -0.298, 18.952], [4.303, -0.417, 23.529], [4.305, 8.615, 22.135], [9.686, 2.206, 20.307], [3.107, 3.129, 18.16], [0.8, 3.362, 22.136], [2.49, 4.515, 12.743], [8.206, 9.716, 10.591], [2.308, 10.184, 12.019], [9.65, 7.527, 14.833], [8.773, 0.76, 13.756], [8.691, -0.154, 17.552], [7.896, 7.788, 17.909], [0.452, 7.662, 17.95], [3.941, 1.274, 19.053], [6.763, 4.813, 16.396], [3.909, 2.688, 14.314], [0.444, 2.779, 12.141], [2.653, 8.644, 16.241], [3.68, 6.207, 11.249], [1.396, 6.332, 15.354], [2.82, 3.853, 16.352]]}, "run_times": ["melt and quench of 2 cells with the learned potential PET-MAD, 64 runs (160 atoms): 2,282 to 7,462 s each on 4 vCPUs (AMD EPYC, Intel Xeon).", "r²SCAN relaxation, 126 runs (160 atoms): 100 to 864 s each on 16 vCPUs (AMD EPYC, Intel Xeon).", "HSE06 single point, 4 runs (160 atoms): 441 to 710 s each on 16 vCPUs (AMD EPYC, Intel Xeon)."]}